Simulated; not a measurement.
{"subject": "A step of wet etching: the Si–N bond of SiH(NH₂)₂–NHSiH₃, attacked in water by OH⁻, with 3 further water molecules", "context": "The cluster is a free molecule that stands for one site of hydrogen-rich nitride or polysilazane, with no lattice to hold it. The etchant is met in TMAH, KOH and ammonia baths. Clusters and etchants are crossed systematically, so this needn't be a workable etch, and one step's rate isn't a film's etch rate.", "cluster_smiles": "N[SiH:1](N)[NH:2][SiH3]", "etchant_smiles": "[OH-:3]", "numbered_atoms": "1 is the centre, 2 leaves it, and 3 or an atom like it attacks. Protons on N, O, S and halogens are free to move, so the names are of the starting forms.", "total_charge": -1, "method": {"search": "A learned potential (OrbMol-v2), with a correction for the solvent that we fitted to DFT, searched at random for the complexes, intermediates and saddles, with protons passing directly or by way of the other molecules. It kept only paths on which the named etchant breaks the named bond, though a water may bind the centre too, and which leave the cluster's other bonds whole. So an attack by another of the molecules, on another bond or on a capping group may be faster. Most of that search ran on a quicker network that we taught to copy the potential, which then refined the lowest. All structures are closed shells, so no path by way of radicals, or of the solid's own electrons and holes, was searched.", "structures_and_vibrations": "B3LYP-D4 in PySCF, in a C-PCM continuum of water with SMD's radii (but at least 2 Å for metals), then converged the lowest candidates, followed each saddle downhill to both its ends by relaxations in short steps, and gave the vibrations, by differences of its forces. Its basis is def2-SVP on H to F, and def2-TZVP on heavier atoms without the main groups' f functions, with diffuse functions on N, chalcogens and halogens. Every structure, vibration and energy here is from DFT or beyond. ", "energies": "Final energies are single points by PySCF, in the def2-TZVPD basis with density fitting, in SMD's continuum of water at 25 °C, with SMD18's radii for Br and I and at least 2 Å for each metal. Elements past Kr have def2's scalar-relativistic core potentials, and there is no other relativity, no spin–orbit coupling and no counterpoise correction. The second continuum is C-PCM, with 1.2 times the van der Waals radii (1.32 Å for H, and at least 2.4 Å for metals) and no surface tensions. The values in a vacuum are on the same structures. There most ions with two or more negative charges don't bind their last electrons, which only the basis holds in. CCSD(T) is a composite estimate of its basis limit in a vacuum, with ωB97M-V's solvation energy added: Hartree–Fock in quadruple zeta, MP2's correlation extrapolated from triple and quadruple zeta (both by PySCF), and Psi4's DLPNO-CCSD(T) less its local MP2 in triple zeta, with its normal cut-offs, but for a tight one on pairs and looser ones on triples. The bases are jun-cc-pV(n+d)Z for H, B to F and Al to Cl, cc-pwCVnZ for the d block, and aug-cc-pwCVnZ less its highest diffuse shell for the heavier p block, with core potentials from Cu on. The d block's outer cores and the heavier p block's d shells are correlated, and other cores are frozen. On 14 small reactions of ours, the local approximation was 0.014 eV (0.6% of their mean size) from canonical CCSD(T) on average, and at most 0.04 eV (3%), and bound every complex a little too weakly.", "charges_and_bond_orders": "Charges, Wiberg's bond orders (both in intrinsic atomic orbitals) and frontier levels are ωB97M-V's in SMD. Atoms are numbered by their lines in that point's own structure, and angles are in degrees.", "free_energies": "A free energy adds to each method's energy the zero-point and thermal terms of a rigid rotor and harmonic oscillator, with Grimme's free-rotor entropy for soft modes, at 1 mol/L. Each state is the lowest arrangement that was found for it, with no symmetry number or entropy of conformers, so values are for one bond. Changes of conformer and of hydrogen bonds, the moves of protons away from an intermediate's centre or within the reactants' and products' complexes, and a metal's uptake of water are all taken to be fast.", "barriers_and_rates": "The barrier is the largest rise in free energy along the path, from the separate reactants, their complex, or any intermediate that is reached before that rise's top. B3LYP-D4, with estimated thermal terms, judges which minima off the path are so reached. But where such a minimum seemed deep enough to raise the barrier, and its way in lay within about 30 kJ/mol of that top, ωB97M-V at 25 °C settles it for all methods. Every method's barrier is along the path that is lowest by ωB97M-V, which needn't be its own lowest. Rates are Eyring's, with no tunnelling or recrossing. The continuum is that of pure water at 25 °C at every temperature, which is a rough stand-in for a hot or concentrated bath, and its own entropy is counted in the energy. Bringing molecules together costs a gas's entropy here, so a barrier from the separate reactants probably grows too fast with temperature, by roughly 15 kJ/mol in 100 K, and these rates give no reliable activation energy."}, "known_errors": "These calculations missed their check against measurements, in every method. On 31 measured rates of molecules in water, ωB97M-V's barriers are 13 kJ/mol (17%) off on average, which is over a hundredfold in rate. It orders 49 of 53 clearly different pairs of molecules' rates rightly, but its differences are about as far off as the measured ones are large. Against 19 etch rates of Si, Ge and their compounds, each taken as one site's barrier, it's 27 kJ/mol (30%) off, and orders only 16 of 21 clear pairs rightly, so it doesn't predict selectivities. Its 22 activation energies are 30 kJ/mol (51%) too low on average. No molecule tested an oxidation, fluoride's attack on Si, or any bond of Si or Ge but Si–O, and nothing tested HfO₂, ZrO₂, a low-k film or any III–V compound but AlN. For Si–N bonds, ωB97M-V's barriers are 38 kJ/mol (40%) too low on average against six etch rates of silicon nitride, and they wrongly make it faster than silica in dilute HF. Water's own path also runs in such a bath, so a barrier above water's doesn't mean that this etchant slows the step. In our own tests, three new searches in place of the one, with an earlier and less thorough way of following them up, moved 102 barriers by 4 kJ/mol (6%) on average, 13 of them by over 10, and by at most 26. Converging and vibrating the structures again in a triple-zeta basis on every atom moved 21 smaller cases' barriers by 1.2 kJ/mol (1.4%) on average, and by at most 4. The forces leave out the grid's response. Adding it, on a finer grid, moved 34 structures' free energies by 0.3 kJ/mol on average (0.4% of a typical barrier), and by at most 3.", "separate_reactants": {"about": "The zero of every level is the cluster alone at 1 mol/L, and the etchant together with its waters at 1 mol/L, each in the continuum.", "cluster": {"centre": "Si2", "centre's_charge": 1.52, "centre's_neighbours": [{"atoms": "Si2–N4", "group": "NH(Si), which leaves", "length_ang": 1.731, "bond_order": 0.76, "charge": -1.2, "hydrogen_bonds_accepted": 0}, {"atoms": "Si2–N1", "group": "NH₂", "length_ang": 1.716, "bond_order": 0.82, "charge": -1.05, "hydrogen_bonds_accepted": 0, "angle_from_the_leaving_atom": 104}, {"atoms": "Si2–N3", "group": "NH₂", "length_ang": 1.718, "bond_order": 0.83, "charge": -1.05, "hydrogen_bonds_accepted": 0, "angle_from_the_leaving_atom": 120}, {"atoms": "Si2–H8", "group": "H", "length_ang": 1.487, "bond_order": 0.84, "charge": -0.22, "angle_from_the_leaving_atom": 106}], "highest_filled_eV": -9.382, "lowest_empty_eV": 0.957}, "etchant_with_its_waters": {"molecules": "OH⁻ + 3 H₂O", "highest_filled_eV": -9.85}}, "mechanism": "associative: the centre takes a new group, and the bond breaks afterwards", "lowest_path_found": [{"point": "the reactants' complex", "molecules": "Si₂H₉N₃ + OH⁻ + 3 H₂O", "free_energy_at_25_C_kJ_per_mol": {"ωB97M-V": 29.9, "PBE0-D3(BJ)": 25.2, "r²SCAN-D4": 24.1, "LC-ωPBE-D3(BJ)": 32.3, "CCSD(T)": 32.6, "ωB97M-V in C-PCM": 33.6}, "energy_without_thermal_terms_by_ωB97M-V_kJ_per_mol": -35.5, "centre": "Si2", "centre's_charge": 1.51, "centre's_neighbours": [{"atoms": "Si2–N4", "group": "NH(Si), which leaves", "length_ang": 1.718, "bond_order": 0.8, "charge": -1.2, "hydrogen_bonds_accepted": 0}, {"atoms": "Si2–N1", "group": "NH₂", "length_ang": 1.733, "bond_order": 0.78, "charge": -1.03, "hydrogen_bonds_accepted": 1, "angle_from_the_leaving_atom": 117}, {"atoms": "Si2–N3", "group": "NH₂", "length_ang": 1.729, "bond_order": 0.8, "charge": -1.02, "hydrogen_bonds_accepted": 1, "angle_from_the_leaving_atom": 106}, {"atoms": "Si2–H12", "group": "H", "length_ang": 1.486, "bond_order": 0.85, "charge": -0.21, "angle_from_the_leaving_atom": 105}]}, {"point": "saddle 1", "what": "Between the two ends of its descents, Si2–O6 forms.", "unstable_mode_per_cm": "113i", "that_mode_mostly_changes": ["Si2–O6"], "free_energy_at_25_C_kJ_per_mol": {"ωB97M-V": 54.5, "PBE0-D3(BJ)": 56.3, "r²SCAN-D4": 51.5, "LC-ωPBE-D3(BJ)": 60.1, "CCSD(T)": 57.8, "ωB97M-V in C-PCM": 53.1}, "energy_without_thermal_terms_by_ωB97M-V_kJ_per_mol": -10.7, "centre": "Si2", "centre's_charge": 1.49, "centre's_neighbours": [{"atoms": "Si2–N4", "group": "NH(Si), which leaves", "length_ang": 1.734, "bond_order": 0.75, "charge": -1.19, "hydrogen_bonds_accepted": 0}, {"atoms": "Si2–N1", "group": "NH₂", "length_ang": 1.747, "bond_order": 0.75, "charge": -1.01, "hydrogen_bonds_accepted": 1, "angle_from_the_leaving_atom": 117}, {"atoms": "Si2–N3", "group": "NH₂", "length_ang": 1.754, "bond_order": 0.76, "charge": -1.05, "hydrogen_bonds_accepted": 0, "angle_from_the_leaving_atom": 100}, {"atoms": "Si2–O6", "group": "OH", "length_ang": 2.528, "bond_order": 0.16, "charge": -0.92, "hydrogen_bonds_accepted": 2, "angle_from_the_leaving_atom": 81}, {"atoms": "Si2–H12", "group": "H", "length_ang": 1.478, "bond_order": 0.84, "charge": -0.23, "angle_from_the_leaving_atom": 117}]}, {"point": "intermediate 1", "what": "an adduct", "molecules": "Si₂H₁₀N₃O⁻ + 3 H₂O", "free_energy_at_25_C_kJ_per_mol": {"ωB97M-V": 18.5, "PBE0-D3(BJ)": 19.1, "r²SCAN-D4": 15.9, "LC-ωPBE-D3(BJ)": 22.1, "CCSD(T)": 19.4, "ωB97M-V in C-PCM": 19.6}, "energy_without_thermal_terms_by_ωB97M-V_kJ_per_mol": -63.2, "centre": "Si2", "centre's_charge": 1.5, "centre's_neighbours": [{"atoms": "Si2–N4", "group": "NH(Si), which leaves", "length_ang": 1.779, "bond_order": 0.69, "charge": -1.18, "hydrogen_bonds_accepted": 0}, {"atoms": "Si2–N1", "group": "NH₂", "length_ang": 1.781, "bond_order": 0.71, "charge": -0.99, "hydrogen_bonds_accepted": 1, "angle_from_the_leaving_atom": 119}, {"atoms": "Si2–N3", "group": "NH₂", "length_ang": 1.782, "bond_order": 0.71, "charge": -1.0, "hydrogen_bonds_accepted": 1, "angle_from_the_leaving_atom": 117}, {"atoms": "Si2–O6", "group": "OH", "length_ang": 1.811, "bond_order": 0.49, "charge": -0.93, "hydrogen_bonds_accepted": 1, "angle_from_the_leaving_atom": 92}, {"atoms": "Si2–H12", "group": "H", "length_ang": 1.573, "bond_order": 0.69, "charge": -0.34, "angle_from_the_leaving_atom": 88}]}, {"point": "saddle 2", "what": "Between the two ends of its descents, H25 moves from O9 to N4.", "unstable_mode_per_cm": "1071i", "that_mode_mostly_changes": ["O9–H25", "N4–H25"], "free_energy_at_25_C_kJ_per_mol": {"ωB97M-V": 56.6, "PBE0-D3(BJ)": 54.1, "r²SCAN-D4": 45.2, "LC-ωPBE-D3(BJ)": 59.4, "CCSD(T)": 58.9, "ωB97M-V in C-PCM": 55.2}, "energy_without_thermal_terms_by_ωB97M-V_kJ_per_mol": -20.3, "centre": "Si2", "centre's_charge": 1.48, "centre's_neighbours": [{"atoms": "Si2–N4", "group": "NH₂(Si), which leaves", "length_ang": 1.967, "bond_order": 0.44, "charge": -1.04, "hydrogen_bonds_accepted": 0}, {"atoms": "Si2–N1", "group": "NH₂", "length_ang": 1.772, "bond_order": 0.72, "charge": -1.01, "hydrogen_bonds_accepted": 1, "angle_from_the_leaving_atom": 89}, {"atoms": "Si2–N3", "group": "NH₂", "length_ang": 1.748, "bond_order": 0.79, "charge": -1.04, "hydrogen_bonds_accepted": 0, "angle_from_the_leaving_atom": 91}, {"atoms": "Si2–O8", "group": "OH", "length_ang": 1.725, "bond_order": 0.62, "charge": -0.9, "hydrogen_bonds_accepted": 1, "angle_from_the_leaving_atom": 86}, {"atoms": "Si2–H12", "group": "H", "length_ang": 1.551, "bond_order": 0.75, "charge": -0.32, "angle_from_the_leaving_atom": 176}], "other_changing_bonds": [{"atoms": "N4–H25", "length_ang": 1.272, "bond_order": 0.46}, {"atoms": "O9–H25", "length_ang": 1.259, "bond_order": 0.4}]}, {"point": "intermediate 2", "what": "an adduct", "molecules": "Si₂H₁₁N₃O + OH⁻ + 2 H₂O", "free_energy_at_25_C_kJ_per_mol": {"ωB97M-V": 40.7, "PBE0-D3(BJ)": 42.9, "r²SCAN-D4": 38.6, "LC-ωPBE-D3(BJ)": 44.0, "CCSD(T)": 43.8, "ωB97M-V in C-PCM": 49.0}, "energy_without_thermal_terms_by_ωB97M-V_kJ_per_mol": -34.8, "centre": "Si2", "centre's_charge": 1.52, "centre's_neighbours": [{"atoms": "Si2–N4", "group": "NH₂(Si), which leaves", "length_ang": 2.201, "bond_order": 0.31, "charge": -0.97, "hydrogen_bonds_accepted": 0}, {"atoms": "Si2–N1", "group": "NH₂", "length_ang": 1.753, "bond_order": 0.74, "charge": -1.02, "hydrogen_bonds_accepted": 1, "angle_from_the_leaving_atom": 86}, {"atoms": "Si2–N3", "group": "NH₂", "length_ang": 1.735, "bond_order": 0.79, "charge": -1.04, "hydrogen_bonds_accepted": 0, "angle_from_the_leaving_atom": 86}, {"atoms": "Si2–O8", "group": "OH", "length_ang": 1.733, "bond_order": 0.62, "charge": -0.96, "hydrogen_bonds_accepted": 0, "angle_from_the_leaving_atom": 173}, {"atoms": "Si2–H12", "group": "H", "length_ang": 1.482, "bond_order": 0.81, "charge": -0.25, "angle_from_the_leaving_atom": 81}]}, {"point": "saddle 3", "what": "Between the two ends of its descents, Si2–N4 breaks.", "unstable_mode_per_cm": "125i", "that_mode_mostly_changes": ["Si2–N4"], "free_energy_at_25_C_kJ_per_mol": {"ωB97M-V": 46.4, "PBE0-D3(BJ)": 51.6, "r²SCAN-D4": 45.2, "LC-ωPBE-D3(BJ)": 54.2, "CCSD(T)": 51.9, "ωB97M-V in C-PCM": 53.0}, "energy_without_thermal_terms_by_ωB97M-V_kJ_per_mol": -25.9, "centre": "Si2", "centre's_charge": 1.51, "centre's_neighbours": [{"atoms": "Si2–N4", "group": "NH₂(Si), which leaves", "length_ang": 2.5, "bond_order": 0.17, "charge": -0.99, "hydrogen_bonds_accepted": 0}, {"atoms": "Si2–N1", "group": "NH₂", "length_ang": 1.74, "bond_order": 0.78, "charge": -1.01, "hydrogen_bonds_accepted": 1, "angle_from_the_leaving_atom": 81}, {"atoms": "Si2–N3", "group": "NH₂", "length_ang": 1.719, "bond_order": 0.84, "charge": -1.04, "hydrogen_bonds_accepted": 0, "angle_from_the_leaving_atom": 82}, {"atoms": "Si2–O8", "group": "OH", "length_ang": 1.69, "bond_order": 0.67, "charge": -0.9, "hydrogen_bonds_accepted": 1, "angle_from_the_leaving_atom": 78}, {"atoms": "Si2–H12", "group": "H", "length_ang": 1.502, "bond_order": 0.83, "charge": -0.25, "angle_from_the_leaving_atom": 178}]}, {"point": "the products' complex", "molecules": "SiH₅N₂O⁻ + SiH₅N + 3 H₂O", "free_energy_at_25_C_kJ_per_mol": {"ωB97M-V": -26.1, "PBE0-D3(BJ)": -26.7, "r²SCAN-D4": -32.6, "LC-ωPBE-D3(BJ)": -21.8, "CCSD(T)": -25.9, "ωB97M-V in C-PCM": -19.2}, "energy_without_thermal_terms_by_ωB97M-V_kJ_per_mol": -93.8, "centre": "Si2", "centre's_charge": 1.53, "centre's_neighbours": [{"atoms": "Si2–N4", "group": "NH₂(Si), which leaves", "length_ang": 3.751, "bond_order": 0, "charge": -1.02, "hydrogen_bonds_accepted": 1}, {"atoms": "Si2–N1", "group": "NH₂", "length_ang": 1.731, "bond_order": 0.8, "charge": -1.06, "hydrogen_bonds_accepted": 0}, {"atoms": "Si2–N3", "group": "NH₂", "length_ang": 1.751, "bond_order": 0.73, "charge": -1.03, "hydrogen_bonds_accepted": 1}, {"atoms": "Si2–O6", "group": "O", "length_ang": 1.605, "bond_order": 0.91, "charge": -1.07, "hydrogen_bonds_accepted": 3}, {"atoms": "Si2–H12", "group": "H", "length_ang": 1.498, "bond_order": 0.82, "charge": -0.25}], "imaginary_modes_counted_as_real_per_cm": ["41i"]}], "barrier": {"at_25_C_kJ_per_mol": {"ωB97M-V": 56.6, "PBE0-D3(BJ)": 56.3, "r²SCAN-D4": 51.5, "LC-ωPBE-D3(BJ)": 60.1, "CCSD(T)": 58.9, "ωB97M-V in C-PCM": 55.2}, "range_over_the_methods_kJ_per_mol": 8.6, "that_range_as_percent_of_ωB97M-V's_barrier": 15, "by_ωB97M-V_it_runs": "from the separate reactants to saddle 2", "its_parts_by_ωB97M-V_kJ_per_mol": {"energy_in_a_vacuum": -47.3, "the_continuum": 26.9, "zero_point_energy": 14.3, "thermal_enthalpy": -7.7, "minus_T_times_entropy": 70.4}, "the_same_rise_by_the_structures'_B3LYP-D4_kJ_per_mol": 70.4}, "rates": [{"celsius": 25, "barrier_by_ωB97M-V_kJ_per_mol": 56.6, "log10_of_the_rate_per_second_with_1_mol_per_L_of_etchant": {"ωB97M-V": 2.9, "PBE0-D3(BJ)": 2.9, "r²SCAN-D4": 3.8, "LC-ωPBE-D3(BJ)": 2.3, "CCSD(T)": 2.5, "ωB97M-V in C-PCM": 3.1}, "log10_of_the_dilute_rate_constant_from_the_separate_reactants_by_ωB97M-V_L_per_mol_s": 2.9}, {"celsius": 80, "barrier_by_ωB97M-V_kJ_per_mol": 68.9, "log10_of_the_rate_per_second_with_1_mol_per_L_of_etchant": {"ωB97M-V": 2.7, "PBE0-D3(BJ)": 3.0, "r²SCAN-D4": 3.7, "LC-ωPBE-D3(BJ)": 2.3, "CCSD(T)": 2.3, "ωB97M-V in C-PCM": 2.9}}], "another_path": {"mechanism": "associative: the centre takes a new group, and the bond breaks afterwards", "points": ["the reactants' complex", "saddle 1", "intermediate 1", {"point": "saddle 4", "what": "Between the two ends of its descents, Si2–N4 breaks and H25 moves from O9 to N4.", "unstable_mode_per_cm": "1018i", "that_mode_mostly_changes": ["O9–H25", "N4–H25"], "free_energy_at_25_C_kJ_per_mol": {"ωB97M-V": 57.5, "PBE0-D3(BJ)": 51.2, "r²SCAN-D4": 43.5, "LC-ωPBE-D3(BJ)": 58.8, "CCSD(T)": 59.5, "ωB97M-V in C-PCM": 64.7}, "energy_without_thermal_terms_by_ωB97M-V_kJ_per_mol": -18.1, "centre": "Si2", "centre's_charge": 1.5, "centre's_neighbours": [{"atoms": "Si2–N4", "group": "NH₂(Si), which leaves", "length_ang": 2.035, "bond_order": 0.43, "charge": -1.04, "hydrogen_bonds_accepted": 0}, {"atoms": "Si2–N1", "group": "NH₂", "length_ang": 1.765, "bond_order": 0.74, "charge": -1.0, "hydrogen_bonds_accepted": 1, "angle_from_the_leaving_atom": 88}, {"atoms": "Si2–N3", "group": "NH₂", "length_ang": 1.756, "bond_order": 0.75, "charge": -1.0, "hydrogen_bonds_accepted": 1, "angle_from_the_leaving_atom": 89}, {"atoms": "Si2–O8", "group": "OH", "length_ang": 1.774, "bond_order": 0.56, "charge": -0.98, "hydrogen_bonds_accepted": 0, "angle_from_the_leaving_atom": 178}, {"atoms": "Si2–H12", "group": "H", "length_ang": 1.498, "bond_order": 0.8, "charge": -0.27, "angle_from_the_leaving_atom": 87}], "other_changing_bonds": [{"atoms": "N4–H25", "length_ang": 1.249, "bond_order": 0.49}, {"atoms": "O9–H25", "length_ang": 1.283, "bond_order": 0.37}]}, "the products' complex"], "barrier_at_25_C_kJ_per_mol": {"ωB97M-V": 57.5, "PBE0-D3(BJ)": 56.3, "r²SCAN-D4": 51.5, "LC-ωPBE-D3(BJ)": 60.1, "CCSD(T)": 59.5, "ωB97M-V in C-PCM": 64.7}}, "other_minima": [{"point": "intermediate 3", "what": "an adduct", "molecules": "Si₂H₁₁N₃O + OH⁻ + 2 H₂O", "free_energy_at_25_C_kJ_per_mol": {"ωB97M-V": 9.5, "PBE0-D3(BJ)": 10.9, "r²SCAN-D4": 2.1, "LC-ωPBE-D3(BJ)": 13.7, "CCSD(T)": 12.0, "ωB97M-V in C-PCM": 14.1}, "energy_without_thermal_terms_by_ωB97M-V_kJ_per_mol": -72.5, "centre": "Si2", "centre's_charge": 1.5, "centre's_neighbours": [{"atoms": "Si2–N4", "group": "NH(Si), which leaves", "length_ang": 1.753, "bond_order": 0.74, "charge": -1.19, "hydrogen_bonds_accepted": 0}, {"atoms": "Si2–N1", "group": "NH₃", "length_ang": 2.106, "bond_order": 0.34, "charge": -0.77, "hydrogen_bonds_accepted": 0, "angle_from_the_leaving_atom": 86}, {"atoms": "Si2–N3", "group": "NH₂", "length_ang": 1.763, "bond_order": 0.74, "charge": -1.02, "hydrogen_bonds_accepted": 1, "angle_from_the_leaving_atom": 124}, {"atoms": "Si2–O6", "group": "OH", "length_ang": 1.672, "bond_order": 0.73, "charge": -0.97, "hydrogen_bonds_accepted": 0, "angle_from_the_leaving_atom": 119}, {"atoms": "Si2–H12", "group": "H", "length_ang": 1.536, "bond_order": 0.74, "charge": -0.3, "angle_from_the_leaving_atom": 92}]}], "net_reaction": {"about": "That bond's reaction with the neutral reagent, between separate molecules in the continuum with no explicit water, each at 1 mol/L but for water, which is pure. Against eight measured equilibria, ωB97M-V's net reactions are 28 kJ/mol (109%) too favourable for the four in which HF replaces a borate's OH, and 6 (47%) off on average for the rest.", "smiles": "N[SiH](N)N[SiH3] + O >> N[SiH3] + N[SiH](N)O", "free_energy_at_25_C_kJ_per_mol": {"ωB97M-V": -40.8, "PBE0-D3(BJ)": -37.3, "r²SCAN-D4": -42.8, "LC-ωPBE-D3(BJ)": -36.9, "CCSD(T)": -38.9, "ωB97M-V in C-PCM": -44.4}, "energy_without_thermal_terms_by_ωB97M-V_kJ_per_mol": -25.8}, "other_saddles_or_held_points": {"about": "These are the structures' own B3LYP-D4 energies, with no thermal terms, above the reactants' complex. None is on the paths above.", "list": [{"between": ["intermediate 3", "intermediate 1"], "is_a_saddle": true, "energy_kJ_per_mol": 16.5, "changing_bonds_ang": ["N–H 1.32", "O–H 1.20"]}, {"between": ["an adduct", "an adduct"], "is_a_saddle": true, "energy_kJ_per_mol": 21.4, "changing_bonds_ang": ["N–H 1.37", "O–H 1.16"]}, {"between": ["the products' complex", "an adduct"], "is_a_saddle": true, "energy_kJ_per_mol": 31.1, "changing_bonds_ang": ["Si–N 2.50"]}, {"between": ["intermediate 3", "an adduct"], "is_a_saddle": true, "energy_kJ_per_mol": 38.4, "changing_bonds_ang": ["N–H 1.25", "O–H 1.26"]}, {"between": ["an adduct", "an adduct"], "is_a_saddle": true, "energy_kJ_per_mol": 41.4, "changing_bonds_ang": ["N–H 1.27", "O–H 1.25"]}, {"between": ["an adduct", "an adduct"], "is_a_saddle": true, "energy_kJ_per_mol": 48.1, "changing_bonds_ang": ["Si–O 2.51"]}]}, "starts_in_the_search": 9115, "series": ["Si–NHSiH₃, with NH₂ or H on the centre, in which what changes is the number of H groups on the centre", "SiH(NH₂)₂–NHSiH₃ with each etchant"], "structures_ang": {"the separate cluster": ["N -0.659 -1.493 -0.637", "Si -0.789 0.217 -0.692", "N -2.111 0.606 0.335", "N 0.803 0.772 -0.296", "Si 1.946 0.053 0.782", "H -1.496 -2.073 -0.642", "H 0.117 -1.971 -1.088", "H -1.130 0.868 -1.985", "H -2.544 1.525 0.260", "H -2.123 0.285 1.303", "H 1.072 1.676 -0.686", "H 3.010 1.050 1.065", "H 1.311 -0.352 2.064", "H 2.592 -1.163 0.217"], "the reactants' complex": ["N -0.031 -1.170 -1.912", "Si -1.121 0.050 -1.338", "N -0.361 1.555 -1.721", "N -1.415 0.083 0.354", "Si -2.635 -0.710 1.275", "O 2.437 1.378 -0.818", "O 1.229 -2.390 0.437", "O 0.522 1.308 2.310", "O 2.377 -0.181 1.335", "H -0.419 -1.944 -2.450", "H 0.858 -0.880 -2.317", "H -2.438 -0.237 -1.962", "H -0.759 2.401 -1.314", "H -0.120 1.730 -2.697", "H -0.688 0.533 0.934", "H -3.277 0.223 2.239", "H -2.110 -1.854 2.071", "H -3.668 -1.231 0.345", "H 1.489 1.452 -1.069", "H 0.756 -2.033 -0.349", "H 1.701 -1.583 0.813", "H 0.729 2.209 2.026", "H 1.301 0.735 1.965", "H 3.197 -0.232 1.846", "H 2.446 0.787 -0.003"], "saddle 1": ["N 0.183 -1.418 -0.556", "Si -0.931 -0.176 -0.038", "N -2.520 -0.737 -0.526", "N -0.867 1.336 -0.884", "Si -2.184 2.163 -1.621", "O 1.269 0.685 0.861", "O 0.709 -3.032 1.713", "O 2.773 0.926 -1.225", "O 1.923 -0.793 2.839", "H -0.140 -1.972 -1.350", "H 1.148 -1.133 -0.715", "H -1.114 -0.123 1.428", "H -2.671 -1.050 -1.485", "H -3.009 -1.368 0.108", "H 0.028 1.821 -0.877", "H -2.788 1.431 -2.767", "H -1.657 3.453 -2.145", "H -3.295 2.481 -0.683", "H 1.041 1.556 1.216", "H 0.463 -2.551 0.879", "H 1.182 -2.330 2.217", "H 3.686 0.974 -0.907", "H 2.200 0.855 -0.378", "H 2.891 -0.822 2.854", "H 1.679 -0.176 2.040"], "intermediate 1": ["N -0.757 1.026 1.595", "Si -0.061 -0.395 0.778", "N 0.486 -1.862 1.629", "N 0.078 -0.393 -0.996", "Si -1.274 -0.696 -2.011", "O 1.572 0.367 0.962", "O 1.557 -3.085 -0.653", "O -1.181 2.984 -0.295", "O 1.670 2.772 -0.332", "H -0.145 1.543 2.227", "H -1.647 0.858 2.061", "H -1.499 -1.011 0.616", "H 1.245 -1.765 2.304", "H -0.246 -2.447 2.029", "H 0.853 0.115 -1.422", "H -0.850 -0.470 -3.423", "H -1.777 -2.093 -1.920", "H -2.449 0.192 -1.769", "H 2.274 -0.175 0.575", "H 1.216 -2.784 0.237", "H 1.240 -2.351 -1.211", "H -1.605 2.576 -1.064", "H -1.089 2.236 0.378", "H 0.714 2.961 -0.436", "H 1.675 1.898 0.140"], "saddle 2": ["N -1.836 1.109 0.402", "Si -0.325 1.319 -0.500", "N -0.254 1.527 -2.234", "N -0.196 -0.633 -0.703", "Si 1.087 -1.325 -1.687", "O 2.382 -0.884 1.715", "O -1.200 0.165 3.000", "O 1.144 1.205 0.397", "O -0.127 -1.833 1.523", "H -2.422 0.294 0.220", "H -2.426 1.938 0.438", "H -0.358 2.854 -0.274", "H -0.479 0.801 -2.910", "H -0.425 2.451 -2.623", "H -1.090 -0.950 -1.096", "H 0.698 -1.346 -3.121", "H 2.347 -0.567 -1.543", "H 1.332 -2.732 -1.272", "H 2.068 -0.078 1.243", "H -0.819 -0.666 2.615", "H -1.446 0.646 2.167", "H 1.425 2.081 0.695", "H 1.543 -1.412 1.747", "H -0.449 -2.734 1.381", "H -0.176 -1.229 0.420"], "intermediate 2": ["N -1.784 1.097 0.351", "Si -0.248 1.371 -0.448", "N -0.127 1.474 -2.176", "N -0.210 -0.809 -0.747", "Si 1.178 -1.397 -1.672", "O 2.528 -1.092 1.822", "O -1.233 0.037 2.968", "O -0.110 3.063 -0.098", "O 0.082 -1.937 1.833", "H -2.379 0.328 0.047", "H -2.359 1.928 0.490", "H 0.973 1.051 0.328", "H -0.513 0.771 -2.801", "H -0.156 2.394 -2.609", "H -1.090 -1.113 -1.177", "H 0.839 -1.359 -3.113", "H 2.355 -0.546 -1.394", "H 1.497 -2.796 -1.290", "H 2.440 -0.237 1.375", "H -0.750 -0.780 2.627", "H -1.454 0.502 2.124", "H -0.795 3.626 -0.488", "H 1.575 -1.464 1.838", "H -0.069 -2.878 1.997", "H -0.191 -1.234 0.215"], "saddle 3": ["N 1.641 1.027 -0.093", "Si 0.071 1.752 -0.287", "N -0.628 1.979 -1.841", "N -0.562 -0.626 -0.728", "Si -0.010 -1.450 -2.167", "O 1.868 -0.345 2.441", "O -2.027 -0.849 2.346", "O -0.991 1.420 0.985", "O 0.134 -2.161 1.673", "H 1.881 0.183 -0.609", "H 2.411 1.692 -0.175", "H 0.429 3.175 0.034", "H -1.206 1.301 -2.326", "H -0.875 2.930 -2.106", "H -1.581 -0.542 -0.689", "H -0.356 -2.897 -2.190", "H -0.617 -0.802 -3.354", "H 1.468 -1.329 -2.228", "H 1.829 0.219 1.633", "H -1.777 -0.024 1.883", "H -1.240 -1.450 2.137", "H -1.078 2.168 1.595", "H 1.247 -1.106 2.202", "H 0.251 -3.119 1.734", "H -0.283 -1.144 0.130"], "the products' complex": ["N 1.614 1.606 -0.513", "Si -0.048 1.655 -0.997", "N -0.838 2.453 0.347", "N 0.014 -1.608 0.852", "Si 1.658 -2.145 0.886", "O -0.811 0.273 -1.284", "O -3.079 -0.210 -0.029", "O -0.574 0.636 2.547", "O 0.189 -1.481 -2.960", "H 1.861 1.145 0.362", "H 2.315 1.387 -1.220", "H -0.021 2.502 -2.233", "H -1.854 2.530 0.286", "H -0.462 3.362 0.619", "H -0.696 -2.330 0.984", "H 2.129 -2.793 -0.374", "H 1.800 -3.126 1.990", "H 2.547 -0.984 1.137", "H -0.266 -1.003 0.062", "H -2.858 -0.116 0.909", "H -2.214 -0.015 -0.507", "H -0.354 -0.197 2.063", "H -0.660 1.305 1.820", "H 0.785 -2.038 -2.440", "H -0.176 -0.805 -2.305"], "saddle 4": ["N -1.781 0.807 0.246", "Si -0.345 1.144 -0.722", "N 1.266 1.060 -0.027", "N -0.231 -0.854 -1.095", "Si 0.984 -1.432 -2.215", "O 1.245 -0.421 2.435", "O -1.205 0.815 3.024", "O -0.398 2.882 -0.371", "O -0.143 -2.205 1.044", "H -2.282 -0.069 0.115", "H -2.454 1.569 0.314", "H -0.532 1.332 -2.197", "H 1.921 0.339 -0.318", "H 1.759 1.947 0.057", "H -1.152 -1.089 -1.482", "H 1.131 -0.539 -3.393", "H 2.286 -1.488 -1.504", "H 0.648 -2.795 -2.700", "H 1.313 0.220 1.684", "H -0.320 0.387 3.017", "H -1.430 0.822 2.055", "H -1.178 3.314 -0.743", "H 0.769 -1.184 1.986", "H 0.303 -3.038 0.834", "H -0.173 -1.523 -0.043"], "intermediate 3": ["N 0.805 -1.088 -0.138", "Si -0.925 0.065 0.197", "N -0.977 -0.754 1.757", "N -1.544 -0.629 -1.289", "Si -3.108 -0.259 -1.903", "O 0.031 1.433 0.109", "O 3.024 0.513 -1.644", "O 1.424 0.327 3.041", "O 2.566 1.285 0.800", "H 1.445 -1.049 0.659", "H 1.348 -0.749 -0.941", "H -2.223 0.850 0.435", "H -0.640 -1.712 1.845", "H -1.858 -0.668 2.263", "H -0.993 -1.284 -1.842", "H -3.304 1.187 -2.198", "H -3.285 -1.008 -3.178", "H -4.219 -0.655 -0.994", "H 0.598 -2.076 -0.303", "H 2.879 0.860 -0.695", "H 2.578 1.155 -2.214", "H 0.558 0.006 2.693", "H 1.012 1.381 0.345", "H 2.919 2.172 0.962", "H 1.887 0.698 2.234"]}, "run_times": ["search by a learned potential (OrbMol-v2) plus a model of solvation (25 atoms): 842 s on 32 vCPUs (AMD EPYC).", "convergence of saddles, with the descents to their ends, by B3LYP-D4 in C-PCM water, in PySCF, 10 runs (25 atoms): 289 to 575 s each on 8 vCPUs (AMD EPYC, Intel Xeon).", "relaxation of the lowest candidates by B3LYP-D4 in C-PCM water, in PySCF, 5 runs (25 atoms): 336 to 564 s each on 8 vCPUs (AMD EPYC, Intel Xeon).", "vibrations by B3LYP-D4 in C-PCM water, in PySCF, 9 runs (25 atoms): 491 to 708 s each on 16 vCPUs (AMD EPYC, Intel Xeon).", "search by a learned potential (OrbMol-v2) plus a model of solvation, 2 runs (11 to 14 atoms): 139 to 298 s each on 16 vCPUs (AMD EPYC).", "relaxation of the lowest candidates by B3LYP-D4 in C-PCM water, in PySCF, 5 runs (3 to 14 atoms): 17 to 135 s each on 4 vCPUs (AMD EPYC).", "vibrations by B3LYP-D4 in C-PCM water, in PySCF, 5 runs (3 to 14 atoms): 7 to 225 s each on 4 vCPUs (AMD EPYC).", "search by a learned potential (OrbMol-v2) plus a model of solvation, 3 runs (3 to 10 atoms): 10 to 241 s each on 4 vCPUs (AMD EPYC).", "def2-TZVPD single points in PySCF, in four functionals in SMD water, and in ωB97M-V also in C-PCM and a vacuum, 14 runs (3 to 25 atoms): 18 to 613 s each on 4 vCPUs (AMD EPYC, Intel Xeon)."]}